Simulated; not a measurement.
{"formula": "Bi5CuS8", "space_group": "C2", "property": "Seebeck coefficient against doping and temperature", "of": {"carriers": "holes"}, "method": {"name": "Boltzmann equation at a constant relaxation time, on HSE06's bands with spin–orbit coupling, as our own script fitted them to its levels and r²SCAN's", "program": "The DFT code and BoltzTraP2 26.3.1", "known_error": "In our tests on five undoped semimetals at 300 K, it had the wrong sign in two, and missed the measured coefficients by 8 to 79 μV/K, while it gave another, Fe₂VAl, a false gap of about 1 eV. In later tests with the DFT code on ScAs and WSi₂, whose bands overlap by over 1 eV, it had the right signs, and missed their small coefficients by up to 7 μV/K. In our tests on 16 doped crystals with gaps under 1 eV in r²SCAN, it missed 66 measured coefficients by 20 μV/K in the median, and nine in ten by under 70."}, "notes": ["BoltzTraP2 interpolated the bands from 241 k-points that symmetry leaves distinct, and misses further points near the edges by about 2 meV.", "The undoped values hang on the gap, and the coefficient above all on the assumption that electrons and holes have the same relaxation time. At 300 K they hold only for a perfect crystal, since a real one's defects can outnumber so few carriers.", "Each mass is that of one parabolic band with as many holes and the same conductivity or Seebeck coefficient. Those are of the holes alone, and count the undoped crystal's own among them.", "The values without an axis are for grains of all orientations side by side. In so low a symmetry the axes are the conductivity's principal ones, which are found anew at each doping and temperature.", "While one sign of carrier conducts, the coefficient depends on how the relaxation time changes with energy, and not on its length. The second set of values has scattering in proportion to the density of states, which in doped crystals missed measurements by more, nearly always falling short, and sometimes had the wrong sign.", "The highest power factor is sought among the dopings of 10¹⁷ to 10²¹ per cm³ that give the coefficient the carriers' own sign, and leave the Fermi level within 0.5 eV of the gap.", "Doping only moves the Fermi level in the static crystal's bands, which is crude at 10²¹ per cm³. Phonon drag and polarons are left out, and whether the crystal can be so doped or so heated isn't calculated.", "The remaining notes are on the crystal's structure and ground state.", "r²SCAN puts Cu's and Ag's filled d levels too high, so such a compound's gap is typically 0.6 to 1.1 eV too narrow, and can close.", "With spin–orbit coupling a gap in r²SCAN is usually too narrow, so it needn't be nearer the real one than the gap without."], "caution": "Some of these results are doubtful; see the notes after them.", "values": {"net_doping_per_cm3": [1e+18, 1e+19, 1e+20, 1e+21], "seebeck_coefficient_microvolt_per_K": {"300 K": [524, 332, 156, 37], "600 K": [-46, 350, 232, 74], "900 K": [-88, 30, 259, 106]}, "seebeck_coefficient_with_scattering_by_density_of_states_microvolt_per_K": {"300 K": [425, 249, 100, 5], "600 K": [-297, 33, 166, 25], "900 K": [-222, -220, 90, 51]}, "seebeck_coefficient_by_axis_microvolt_per_K": {"best conducting": {"300 K": [523, 329, 153, 33], "600 K": [-190, 378, 227, 67], "900 K": [-176, -89, 260, 96]}, "second": {"300 K": [532, 342, 168, 44], "600 K": [103, 299, 246, 84], "900 K": [13, 139, 254, 114]}, "third": {"300 K": [512, 318, 140, 27], "600 K": [183, 376, 215, 77], "900 K": [168, 257, 269, 126]}}, "conductivity_over_relaxation_time_1e18_per_ohm_m_s": {"300 K": [0.039, 0.39, 3.8, 27], "600 K": [0.21, 0.38, 3.3, 25], "900 K": [1.1, 0.99, 3.0, 22]}, "conductivity_over_relaxation_time_by_axis_1e18_per_ohm_m_s": {"best conducting": {"300 K": [0.068, 0.67, 6.4, 43], "600 K": [0.33, 0.62, 5.6, 39], "900 K": [1.9, 1.5, 4.7, 34]}, "second": {"300 K": [0.034, 0.34, 3.5, 31], "600 K": [0.25, 0.4, 3.3, 29], "900 K": [1.2, 1.2, 3.2, 26]}, "third": {"300 K": [0.016, 0.16, 1.4, 7.3], "600 K": [0.047, 0.13, 1.1, 7.1], "900 K": [0.18, 0.21, 0.95, 6.9]}}, "undoped_seebeck_coefficient_microvolt_per_K": {"300 K": -271, "600 K": -143, "900 K": -100}, "undoped_seebeck_coefficient_with_scattering_by_density_of_states_microvolt_per_K": {"300 K": -545, "600 K": -302, "900 K": -221}, "undoped_seebeck_coefficient_by_axis_microvolt_per_K": {"best conducting": {"300 K": -462, "600 K": -254, "900 K": -183}, "second": {"300 K": -37, "600 K": -11, "900 K": -2}, "third": {"300 K": -66, "600 K": 84, "900 K": 155}}, "undoped_conductivity_over_relaxation_time_1e18_per_ohm_m_s": {"300 K": 0.0034, "600 K": 0.23, "900 K": 1.1}, "undoped_conductivity_over_relaxation_time_by_axis_1e18_per_ohm_m_s": {"best conducting": {"300 K": 0.0056, "600 K": 0.39, "900 K": 1.9}, "second": {"300 K": 0.0037, "600 K": 0.25, "900 K": 1.2}, "third": {"300 K": 0.00096, "600 K": 0.045, "900 K": 0.17}}, "undoped_carriers_of_each_sign_per_cm3": {"300 K": 2.2e+16, "600 K": 1.7e+18, "900 K": 9.7e+18}, "fermi_level_below_the_valence_band_top_eV": {"300 K": [-0.08, -0.02, 0.06, 0.24], "600 K": [-0.19, -0.12, 0.01, 0.22], "900 K": [-0.24, -0.2, -0.05, 0.2]}, "conductivity_mass_in_electron_masses": {"300 K": [0.72, 0.72, 0.75, 1.0], "600 K": [0.81, 0.82, 0.84, 1.1], "900 K": [0.96, 0.96, 0.99, 1.3]}, "seebeck_mass_in_electron_masses": {"300 K": [1.3, 1.3, 1.4, 1.2], "600 K": [1.4, 1.4, 1.4, 1.3], "900 K": [1.3, 1.3, 1.3, 1.3]}, "highest_power_factor_over_relaxation_time_1e10_W_per_m_K2_s": {"300 K": 9.4, "600 K": 21, "900 K": 30}, "doping_at_that_power_factor_per_cm3": {"300 K": 1e+20, "600 K": 3e+20, "900 K": 4e+20}, "seebeck_coefficient_at_that_power_factor_microvolt_per_K": {"300 K": 134, "600 K": 159, "900 K": 164}, "gap_of_these_bands_eV": 0.32}, "structure": {"cell": {"a": 13.155, "b": 4.054, "c": 14.283, "beta": 114.47}, "sites": [["Bi", "2a", 0, 0, 0], ["Bi", "4c", 0.1561, 0.5033, 0.8447], ["Bi", "4c", 0.2154, 0.5461, 0.3655], ["Cu", "2b", 0, 0.7221, 0.5], ["S", "4c", 0.0061, 0.9959, 0.8052], ["S", "4c", 0.1259, 1.0018, 0.4523], ["S", "4c", 0.1424, 0.5185, 0.6531], ["S", "4c", 0.1631, 0.4933, 0.0681]], "relaxed_in": "r²SCAN", "starting_structure": "a calculated one from the Materials Project"}, "ground_state": {"method": "r²SCAN", "program": "dft", "energy_above_hull_meV_per_atom": 11, "magnetic_order": "none"}, "notes_on_the_results": {"notes": ["The bands are r²SCAN's, corrected by a fit to HSE06's own levels at 48 k-points. Near the edges the fit misses a point that is left out of it by about 10 meV, on average.", "The bands have a gap of 0.32 eV, against an overlap of 0.02 eV in r²SCAN with spin–orbit coupling. HSE06 was made self-consistent on a thin k-mesh, which can widen a narrow gap by about 0.05 eV.", "Within 0.3 eV of their top, the valence bands have maxima at a point near k = (0, 0.29, 0) (2 valleys, in one spin–orbit branch), at a point near k = (0.01, 0.28, 0) (2 valleys, in one spin–orbit branch, 0.02 eV lower) and at the zone-boundary point k = (1, 0, −0.5) (one valley, 0.09 eV lower). Here k is in the reciprocal axes of the conventional cell. Valleys with a barrier of under 15 meV between them count as one. Where the coupling parts the spins, a valley that is named for a point may lie beside it.", "The undoped crystal's own electrons and holes change the coefficient by 10 μV/K or more up to 10¹⁹ per cm³ at 600 K and up to 10²⁰ at 900 K, and the second set's often at heavier doping and lower temperature too. Those values, of which some even have their sign reversed, hang on the gap, and on giving electrons and holes the same relaxation time.", "The remaining notes are on the crystal's structure and ground state.", "Spin–orbit coupling takes the ground state's density of states at the Fermi level from 0.00 to 0.02 per eV per atom."]}, "run_times": {"this_property": ["r²SCAN+SOC single point with band energies, 6 runs (14 atoms, 64 k-points): from 24 s (bands at 6 k-points) to 68 s (bands at 67 k-points) on 16 vCPUs (AMD EPYC), summing to 5.5 min.", "Gaussian-process model of a hybrid's correction to the bands, 4 runs: 1 to 3 s each on 4 vCPUs (AMD EPYC), summing to 8 s.", "HSE06+SOC single point with band energies, 4 runs (14 atoms, 15 k-points, light settings): from 97 s (bands at 9 k-points) to 2.2 min (bands at 12 k-points) on 32 vCPUs (AMD EPYC), summing to 7.7 min.", "BoltzTraP2, band interpolation and Boltzmann transport (14 atoms, 18 bands, 241 irreducible k-points): 8 s on 4 vCPUs (AMD EPYC).", "BoltzTraP2, band interpolation and search for valleys (14 atoms, 18 bands, 241 irreducible k-points): 5 s on 4 vCPUs (AMD EPYC).", "Together these used 5.6 vCPU-hours."]}}